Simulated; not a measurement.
{"step": "SiH3OC(CH3)(CHC(CH3)(O))* → SiH2OC(CH3)(CHC(CH3)(O))* + H*", "face": "Cu(111)", "about": "Part of a network of reactions for the thermal atomic layer deposition of Cu on itself. The slab was cut from the crystal at rev-vdW-DF2's lattice (a = 3.608 Å), and is 6.2 Å thick, with its lowest 50% of atoms held. In rev-vdW-DF2's tests of this slab with Cl, CO and an adatom, a finer k-mesh than the energies' moved an energy of adsorption by up to 0.02 eV (1.4%), a wider cell (where the site was the same) by 0.03 eV (2.2%), and more held layers by 0.04 eV (3.0%), where the percentages are of those energies' mean size.", "method": "Plane-wave PAW DFT in our DFT code. rev-vdW-DF2 made the structures and vibrations, from starts that learned potentials proposed, and r²SCAN+rVV10, optB88-vdW and RPBE are single points on those structures. optB88-vdW is close kin to rev-vdW-DF2, so their agreement shows little, and RPBE has no dispersion, so it binds large fragments too weakly. A star marks what is adsorbed. Each fragment is alone in its cell on a clean face, where a film that grows is crowded and rough. Energies are electronic, with no zero-point energy unless they say so. The slab is Cu64, with its lowest 32 atoms held, in a cell of 0.90 nm² by 22.5 Å, with a dipole correction. Its k-mesh is 2×2 shifted for structures and 4×4 shifted for energies, which are extrapolated from a Gaussian smearing of 0.2 eV. Each energy had a search for lower electronic states. rev-vdW-DF2's also tested for a magnet, and the other methods have spin only where it found one. Wavenumbers are with the slab held still, so by the reduced mass the stretch of a bond to one of its atoms is too low, by up to about half where that atom is much the lighter. Reactants and products are each at their lowest found, and apart, from runs that aren't among those timed here. For a metal complex that any cycle doses, a whole silane, H2, O2, O3 and N2O, that is only among the forms in which it lands from the gas. Free molecules and solids were relaxed in rev-vdW-DF2 too, in cells and meshes of their own, and each method has one cutoff for them and the slab. Atoms count as bonded within 1.22 times the sum of their covalent radii plus 0.1 Å, and hollows of different stacking aren't told apart.", "search": "The learned potential PET-MAD began 18 scans and 40 guesses with the bonds half made, and refined the lowest, which it also tried at 24 other places. Another learned potential climbed from 32 copies of the lowest tops. DFT tried 4 of the lowest paths, and a lower one may exist. Moves between sites and conformers are taken to be faster than the step. One calculator jumped between all these structures, which is the likely cause of any warning on its trajectory's energy.", "known_errors": ["Against 15 barriers of small molecules on Ru, Rh, Ir and NiAl, derived from measurements (three are those of functionals that match molecular beams, one of them RPBE), the mean absolute error was 0.41 eV (46% of the mean size) in rev-vdW-DF2, 0.50 (55%) in r²SCAN+rVV10, 0.35 (39%) in optB88-vdW and 0.16 (18%) in RPBE. On average rev-vdW-DF2 put the 7 from the gas 0.56 eV (77%) too low, the 5 splittings on the surface 0.29 eV (31%) too low and the 3 recombinations 0.28 eV (22%) too high. In rev-vdW-DF2, 29 differences between them of over 0.2 eV (0.87 on average) were 58% off, and 86% had the right sign. So rev-vdW-DF2 missed our pass mark (0.2 eV and 25%, with differences under 50% off and 85% right in sign). RPBE met it. Trends between faces are barely tested. No measured case had a halogen, a precursor or a large ligand, or was on Mo or a silicide.", "A random 162 steps were searched again on PET-MAD alone, about three times as hard and from another seed. In rev-vdW-DF2 its top was over 0.1 eV lower (about 14% of a typical barrier) in 24, and that much higher in 11. Only 10 of the lower ones were converged saddles that lead to the products, and those were at most 0.5 eV lower.", "As a test of the program alone, VASP made r²SCAN+rVV10 single points on the same structures for 1099 steps of smaller fragments without spin. Its barriers differed from our DFT code's by a mean 0.004 eV (0.6% of their mean size), and by at most 0.03."], "outcome": "The top is a saddle that was converged on DFT's forces, with a negative curvature along its mode. DFT relaxations from its two sides gave the structures before and after it. Those could stop at 0.05 eV/Å, so either may be a shelf and no true minimum.", "top_above_the_reactants_eV": {"rev-vdW-DF2": 0.01, "r²SCAN+rVV10": -0.03, "optB88-vdW": 0.03, "RPBE": 0.07, "range": "0.10 eV, of values near zero (0.06 eV without RPBE)"}, "top_above_the_free_molecule_eV": {"rev-vdW-DF2": -0.68, "r²SCAN+rVV10": -1.28, "optB88-vdW": -0.67, "RPBE": 0.93, "range": "2.21 eV, 248% of their mean size (0.61 eV without RPBE)", "signs": "differ, but only by RPBE's"}, "reaction_energy_eV": {"rev-vdW-DF2": -0.56, "r²SCAN+rVV10": -0.59, "optB88-vdW": -0.58, "RPBE": -0.49, "range": "0.10 eV, 18% of their mean size (0.03 eV without RPBE)", "signs": "agree"}, "rates": {"about": "By transition-state theory, at kT/h over the highest in free energy of the top and the two sides, with no tunnelling, diffusion or count of equivalent paths. Where two fragments meet, a constant is per site, and is to be multiplied by both coverages. The adsorbate's atoms vibrate harmonically on a rigid slab, with imaginary modes and those under 50 cm⁻¹ raised to that, which understates the entropy of what is loosely bound.", "°C": [200, 300, 400], "forward": {"rev-vdW-DF2_zero_point_change_to_the_top_eV": -0.05, "rev-vdW-DF2_prefactor_over_the_top_at_300_°C_per_s": "1.1e+12", "log10_rate_constant_per_s": {"rev-vdW-DF2": [12.4, 12.4, 12.3], "r²SCAN+rVV10": [12.7, 12.6, 12.6], "optB88-vdW": [12.1, 12.1, 12.2], "RPBE": [11.8, 11.8, 11.9], "range": [0.9, 0.8, 0.7], "range_without_RPBE": [0.6, 0.5, 0.4]}}, "backward": {"rev-vdW-DF2_zero_point_change_to_the_top_eV": -0.03, "rev-vdW-DF2_prefactor_over_the_top_at_300_°C_per_s": "2.1e+12", "log10_rate_constant_per_s": {"rev-vdW-DF2": [6.6, 7.6, 8.3], "r²SCAN+rVV10": [6.7, 7.7, 8.4], "optB88-vdW": [6.2, 7.2, 8.0], "RPBE": [6.6, 7.7, 8.4], "range": [0.5, 0.5, 0.4], "range_without_RPBE": [0.5, 0.5, 0.4]}}, "from_the_gas": {"about": "Of an ideal gas that is trapped at every collision, and then either leaves or takes this step, on 15 sites a nm².", "collisions_per_site_and_s_at_10_Pa": [7100.0, 6400.0, 5900.0], "log10_chance_per_collision": {"rev-vdW-DF2": [0.0, 0.0, -0.2], "r²SCAN+rVV10": [0.0, 0.0, 0.0], "optB88-vdW": [0.0, 0.0, -0.2], "RPBE": [-14.7, -13.0, -11.8], "range": [14.7, 13.0, 11.8], "range_without_RPBE": [0.0, 0.0, 0.2]}}}, "in_rev-vdW-DF2": {"apart": {"SiH3OC(CH3)(CHC(CH3)(O))*": "Si to 2 Cu; H to 1 Cu (×2)", "SiH2OC(CH3)(CHC(CH3)(O))*": "O to 1 Cu; Si to 3 Cu", "H*": "H to 3 Cu"}, "along_the_path": {"before": {"eV_against_the_top_on_the_structures_mesh": 0.0, "parting_Si15–H17_Å": 1.69, "bonded": "Si to 3 Cu; H to 1 Cu (×2)"}, "top": {"eV_against_the_top_on_the_structures_mesh": 0.0, "parting_Si15–H17_Å": 1.79, "bonded": "O to 1 Cu; Si to 3 Cu; H to 1 Cu (×2)"}, "after": {"eV_against_the_top_on_the_structures_mesh": -0.5, "parting_Si15–H17_Å": 3.38, "bonded": "O to 1 Cu; Si to 2 Cu; H to 3 Cu"}}, "at_the_top": {"bonds_to_the_slab_Å": {"O6–Cu(s)": [2.23], "Si15–Cu(s)": [2.34, 2.4, 2.78], "H16–Cu(s)": [1.69], "H17–Cu(s)": [1.61]}, "own_bonds_Å": {"C1–C5": 1.51, "C5–O6": 1.25, "C5–C7": 1.45, "C7–C9": 1.37, "C9–C10": 1.49, "C9–O14": 1.35, "O14–Si15": 1.71, "Si15–H16": 1.64, "Si15–H17": 1.79, "Si15–H18": 1.49}, "bader_charge_e": -0.23, "bader_charges_e": {"C1": -0.01, "C5": 0.87, "O6": -1.13, "C7": -0.07, "C9": 0.57, "C10": 0.01, "O14": -1.35, "Si15": 2.17}, "work_function_eV": {"clean": 5.02, "with_it": 4.06}, "d_band_centre_of_the_bonded_atoms_when_clean_eV": -2.44, "largest_move_of_a_slab_atom_Å": 0.13, "wavenumbers_cm-1": "63i 33 53 86 94 99 117 132 138 167 174 222 229 353 363 379 409 472 512 554 585 622 675 712 769 814 841 940 964 990 998 1009 1129 1161 1262 1319 1332 1341 1352 1392 1399 1406 1413 1427 1502 1575 2154 2853 2928 2977 2989 3037 3072 3076", "structure_Å": "C1 0.00 0.00 3.33; H2 -0.98 0.43 3.09; H3 0.09 -0.02 4.43; H4 0.07 -1.02 2.95; C5 1.12 0.84 2.77; O6 2.11 0.29 2.24; C7 0.99 2.29 2.90; H8 -0.02 2.70 2.99; C9 2.04 3.14 3.11; C10 3.47 2.77 3.32; H11 4.07 3.10 2.45; H12 3.85 3.32 4.19; H13 3.61 1.69 3.43; O14 1.80 4.46 3.25; Si15 1.40 5.57 2.02; H16 -0.18 5.19 1.80; H17 3.10 5.73 1.48; H18 1.32 6.83 2.80; Cu(s) 2.58 0.73 0.10; Cu(s) 2.59 5.18 0.05; Cu(s) 1.27 7.43 -0.04; Cu(s) -0.01 5.15 0.13"}}, "notes": ["In RPBE the reactant lies above the free molecule at this structure, so that method's rates here mean little."], "doubts": ["Some of these results are doubtful; see the notes after them."], "notes_on_the_results": {"doubts": ["On PET-MAD the molecule broke as it landed in 19 of 112 tries, so it probably also has a faster way to split than this one."]}, "run_times": ["a search for a fragment's poses with the learned potential PET-MAD (82 atoms): 1,259 s on 16 vCPUs (Intel Xeon).", "a search for a step's saddles with the learned potential PET-MAD (82 atoms): 1,649 s on 16 vCPUs (Intel Xeon).", "rev-vdW-DF2 search for a saddle and its ends in our DFT code, with the learned potential PET-MAD choosing the steps, 2 runs (82 atoms): 299 to 1,198 s each on 16 vCPUs (AMD EPYC, Intel Xeon).", "rev-vdW-DF2 relaxation of a slab in our DFT code (64 atoms): 33 s on 16 vCPUs (AMD EPYC).", "rev-vdW-DF2 single point on a slab in our DFT code, with a search for lower electronic states, 3 runs (64 to 82 atoms): 61 to 549 s each on 16 vCPUs (AMD EPYC, Intel Xeon).", "r²SCAN+rVV10 single point on a slab in our DFT code, with a search for lower electronic states, 2 runs (64 to 82 atoms): 156 to 326 s each on 16 vCPUs (AMD EPYC, Intel Xeon).", "optB88-vdW single point on a slab in our DFT code, with a search for lower electronic states, 2 runs (64 to 82 atoms): 51 to 63 s each on 16 vCPUs (AMD EPYC).", "RPBE single point on a slab in our DFT code, with a search for lower electronic states, 2 runs (64 to 82 atoms): 42 to 44 s each on 16 vCPUs (AMD EPYC).", "searches for saddles and their ends with a learned potential, and not DFT (82 atoms): 19 s on one shared H100.", "rev-vdW-DF2 force constants of an adsorbate by finite differences in our DFT code, 3 runs (82 atoms): 663 to 1,504 s each on 16 vCPUs (AMD EPYC, Intel Xeon)."]}